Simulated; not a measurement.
{"formula": "Y5Ni2", "space_group": "C2/c", "property": "relaxed structure and formation energy", "method": {"name": "r²SCAN", "program": "dft", "known_error": "On alloys and other crystals with few anions or none in our tests, it missed measured formation enthalpies by 0.05 eV per atom and volumes by 1.5% on average. Its competing phases and elements may have used any of our builds. Put on one zero, their energies agreed within 0.13 meV per atom in nine of ten, but about one magnetic run in fifty ended in another state."}, "notes": ["A learned potential took the relaxation's first steps, and DFT finished it. No distortion of lower symmetry was looked for, except any that an order of spins or orbitals brings, so the crystal may be unstable against one.", "The hull is built from a list of measured and predicted phases of these elements, in the same method. Most of those were relaxed by a learned potential and then loosely by DFT, which in a few left the potential's cell as it was.", "In our tests the cohesive energies of 22 transition metals missed by 0.4 eV per atom on average, and a compound carries its elements' errors in proportion.", "The states at the Fermi level are averaged over about 0.1 eV.", "A label such as Y1 counts that element's sites, in the structure's order.", "The formation energy is relative to hcp Y (ferromagnetic in r²SCAN, unlike the real metal; the moments lower that metal by about 40 meV per Y atom) and ferromagnetic fcc Ni.", "Our list of phases has no other structure of this formula, so none was compared."], "structure": {"cell": {"a": 16.503, "b": 6.406, "c": 6.834, "beta": 96.03}, "sites": [["Y", "4e", 0, 0.0641, 0.25], ["Y", "8f", 0.096, 0.3938, 0.9186], ["Y", "8f", 0.2148, 0.0641, 0.3147], ["Ni", "8f", 0.1102, 0.2062, 0.5683]], "relaxed_in": "r²SCAN", "before_relaxation": {"source": "a calculated one from the Alexandria database", "space_group": "C2/c", "cell": {"a": 16.415, "b": 6.405, "c": 6.887, "beta": 96.35}, "sites": [["Y", "4e", 0, 0.0657, 0.25], ["Y", "8f", 0.096, 0.3928, 0.921], ["Y", "8f", 0.216, 0.0669, 0.3122], ["Ni", "8f", 0.1102, 0.2043, 0.5688]]}}, "values": {"formation_energy_eV_per_atom": -0.223, "energy_above_hull_meV_per_atom": 6, "cohesive_energy_eV_per_atom": 4.5, "band_gap_eV": 0.0, "states_at_fermi_level_per_eV_per_atom": 1.12, "unenhanced_sommerfeld_coefficient_mJ_per_K2_per_mol_of_atoms": 2.64, "density_g_per_cm3": 5.2, "volume_Å3_per_atom": 25.66, "magnetic_order": "none", "dimensions_of_bonding": 3, "is_polar": false, "nearest_neighbours_Å": {"Y–Ni": 2.71}, "neighbours": {"Y1": "4 Ni (2 at 2.83 and 2 at 2.88 Å) and 8 Y at 3.47 to 3.59 Å", "Y2": "2 Ni at 2.71 and 2.76 Å (137° apart) and 10 Y at 3.47 to 3.81 Å [1 more Ni at 3.62 Å]", "Y3": "3 Ni (1 at 2.73, 1 at 2.86 and 1 at 3.27 Å, the nearest two 101° apart) and 9 Y at 3.51 to 3.66 Å", "Ni": "7 Y (6 at 2.71 to 2.88 and 1 at 3.27 Å)"}, "lowest_mixture_of_other_formulas": [{"formula": "Y3Ni", "space_group": "Pnma", "share_of_atoms": 0.857, "formation_energy_eV_per_atom": -0.206, "structure_is_from": "the Materials Project"}, {"formula": "YNi", "space_group": "Pnma", "share_of_atoms": 0.143, "formation_energy_eV_per_atom": -0.374, "structure_is_from": "the Materials Project"}], "energy_above_that_mixture_meV_per_atom": 6}, "notes_on_the_results": {"notes": ["The relaxed crystal is itself among the listed phases, one from Alexandria.", "No lower state came from starting with parallel or opposed spins."]}, "run_times": {"relaxation_and_ground_state": ["The learned potential PET-OMat, first guess at the structure, which DFT may not use (14 atoms): 7 s on 4 vCPUs (AMD EPYC).", "r²SCAN single point, 2 runs (14 atoms): 44 s (240 k-points) and 68 s (32 k-points, spin-polarised) on 4 vCPUs (Intel Xeon).", "r²SCAN relaxation (14 atoms, 120 k-points, 6 steps): 16 s on 16 vCPUs (AMD EPYC).", "r²SCAN single point, 19 runs (14 atoms, 120 k-points, light settings): from 8 s to 1.7 min (spin-polarised) on 16 vCPUs (AMD EPYC), summing to 11 min.", "r²SCAN single point with band energies (14 atoms, 120 k-points, bands at 183 k-points): 2.1 min on 4 vCPUs (Intel Xeon Platinum 8259CL).", "Together these used 3.4 vCPU-hours."]}}